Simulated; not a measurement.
{"formula": "Sc3PdC4", "space_group": "Immm", "property": "orbital make-up of the electronic states", "method": {"name": "r²SCAN, with Löwdin's projections of the states", "program": "our DFT code", "known_error": "In our tests on 61 crystals, our DFT code and VASP agreed within 0.05 eV on a centre and 1 point on a share nine times in ten, but another choice of orbitals often changes a share by 10 to 60% of itself, and typically moves a centre by 0.1 eV, or by 0.3 for an early metal's d and 0.7 for a metal's p."}, "notes": ["Our DFT code projects the states on free atoms' orbitals, made orthogonal by Löwdin's method, and our own script averages over energy, so counts and shares are approximate.", "A shell's centre is the mean energy of the middle 80% of its filled states, over all its element's atoms, and its marks are the means around their 10% and 90% points. Its count includes its share of the bonds, so a formally empty shell has one too.", "Energies are from the Fermi level, and states are counted down to −12 eV, or −17 for Sc 3d and C 2p. A shell may have gaps between its marks, so its centre is a mean and needn't be a level. Weight in a distant band can pull a mark far out, and the centre too.", "Densities of states are of both spins, and are converged to about 5%, except beside narrow peaks and in dips. Those at the Fermi level are averaged over about 0.1 eV, so beside a steep edge they take in its tail.", "The rest of the states lies in shells that aren't named, such as most elements' outer s, or in no orbital, as between the atoms. Most metals' empty p shells aren't projected on, so their neighbours' counts and shares take in part of that weight.", "The d shell of Sc is wide enough to take in part of the neighbours' states, so its weight in the filled states and at the Fermi level can be too high."], "structure": {"cell": {"a": 3.43, "b": 4.505, "c": 12.177}, "sites": [["Sc", "2a", 0, 0, 0], ["Sc", "4j", 0.5, 0, 0.3107], ["Pd", "2c", 0.5, 0.5, 0], ["C", "8l", 0, 0.3397, 0.3707]], "relaxed_in": "r²SCAN", "starting_structure": "a calculated one from the Alexandria database"}, "values": {"filled_shells": {"Sc 3d": {"electrons_per_atom": 1.8, "centre_eV": -3.15, "lower_mark_eV": -9.0, "upper_mark_eV": -0.5}, "Pd 4d": {"electrons_per_atom": 8.8, "centre_eV": -4.6, "lower_mark_eV": -6.9, "upper_mark_eV": -2.6}, "C 2p": {"electrons_per_atom": 3.3, "centre_eV": -4.66, "lower_mark_eV": -9.3, "upper_mark_eV": -1.2}}, "states_at_the_fermi_level_per_eV_per_atom": 0.25, "mean_states_per_eV_per_atom_in_ranges_from_the_fermi_level": {"−1.5 to 0 eV": 0.35, "−0.3 to 0 eV": 0.29, "0 to 0.3 eV": 0.29, "0 to 1.5 eV": 0.34}, "shares_at_the_fermi_level_percent": {"Sc 3d": 52, "C 2p": 29, "Pd 4d": 13, "the rest": 7}, "states_at_the_fermi_level_per_eV_per_atom_of_its_element": {"Sc 3d": 0.35, "Pd 4d": 0.26, "C 2p": 0.15}}, "ground_state": {"method": "r²SCAN", "program": "our DFT code", "energy_above_hull_meV_per_atom": 75, "magnetic_order": "none"}, "notes_on_the_results": {"notes": ["Within 1.5 eV of the Fermi level the density of states, per eV and atom and averaged over about 0.1 eV, is highest (0.50) at +0.45 eV. It stays above half of that from −2.12 to +1.13 eV, which reaches beyond those 1.5 eV. Within 1.5 eV of the Fermi level it is lowest (0.23) at +1.20 eV."]}, "run_times": {"this_property": ["Our DFT code, r²SCAN single point with density of states (8 atoms, 11×11×11 k-mesh, 20×20×20 k-mesh for the density of states): 20 s on 16 vCPUs (AMD EPYC)."]}}